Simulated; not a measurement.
{"material": "amorphous Y₀.₇Ti₀.₃O₁.₆₅ on 4H-SiC", "family": "amorphous insulators on GaN and silicon carbide", "design": {"channel": "4H-SiC", "host": "Y", "guest": "Ti", "share": 0.3, "nitrogen": 0}, "what": "one periodic stack of amorphous Y₀.₇Ti₀.₃O₁.₆₅ and 4H-SiC(0001), with two interfaces", "formula": "Ti11Y26C120H24O73Si120", "method": "Quenched from the melt with the learned potential PET-MAD, and partly relaxed in r²SCAN with the channel's inner planes held. The barriers use this stack's line-up, HSE06 edges for the channel, and dielectric-dependent PBE0 edges for the vibrating glass. The channel is two mirrored halves, whose backs are capped with hydrogen and face each other across a gap.", "check_against_measurements": {"summary": "Barriers for holes were compared with 18 photoemission values from three groups, mostly of simple oxides on GaN. A change of insulator within one group's values was 0.63 eV off, against 1.03 eV for predicting no change, but among the metal oxides alone it was hardly better than predicting no change. Barriers for electrons failed the same check (1.6 eV off, no better than no change), and oxynitrides, the interface's own dipole and the other properties are unchecked.", "properties": {"barrier for holes": {"bar": "missed, with an error in a change of 0.63 eV, where 0.5 was allowed and predicting no change gives 1.03", "least_change_taken_as_resolved": "0.65 eV"}}, "failed": {"barrier for electrons": "an error in a change of 1.63 eV, against a bar of 0.50 and 1.60 for predicting no change"}}, "caveats": ["The hybrid's gaps of these glasses can miss those of real films by about 2 eV either way. Silica's is 9.9 eV against a measured 8.9 (Afanas'ev and Stesmans, 2000), and MgO's barriers on GaN are 2.3 eV for holes and 0.1 for electrons, against a measured 1.2 and 2.8 (Supardan and colleagues, 2019)."], "caution": "Some of these results are doubtful; see the notes after them.", "quench_ps": 13.8, "barriers_ev": {"electrons": -0.276, "holes": 2.66}, "r2scan_gap_at_one_k_point_ev": 1.385, "largest_force_left_ev_angstrom": 0.123, "structure_from_learned_potential": {"lattice_angstrom": [[9.228, 5.328, 0.0], [-9.228, 5.328, 0.0], [0.0, 0.0, 44.789]], "sites_fractional": [["Si", 0.9978, 0.5004, 0.612], ["Si", 0.1581, 0.8328, 0.6119], ["Si", 0.0028, 0.0071, 0.6126], ["Si", 0.1649, 0.3362, 0.6122], ["Si", 0.3297, 0.6693, 0.6117], ["Si", 0.3317, 0.1685, 0.6102], ["Si", 0.4992, 0.4999, 0.6113], ["Si", 0.6686, 0.8375, 0.6127], ["Si", 0.4967, 0.0025, 0.6118], ["Si", 0.6619, 0.332, 0.6113], ["Si", 0.8273, 0.6623, 0.6116], ["Si", 0.8341, 0.1743, 0.6134], ["C", 0.1633, 0.6678, 0.5978], ["C", 0.3291, 0.9991, 0.5977], ["C", 0.1667, 0.1703, 0.5973], ["C", 0.3332, 0.5031, 0.5983], ["C", 0.5001, 0.8361, 0.5987], ["C", 0.4988, 0.3348, 0.5968], ["C", 0.6646, 0.6688, 0.5979], ["C", 0.8336, 0.0051, 0.599], ["C", 0.6647, 0.1675, 0.598], ["C", 0.8302, 0.4983, 0.5979], ["C", 0.9931, 0.8336, 0.5981], ["C", 0.9991, 0.3359, 0.5977], ["Si", 0.1659, 0.6666, 0.5558], ["Si", 0.3325, 0.9995, 0.5556], ["Si", 0.1664, 0.1672, 0.5556], ["Si", 0.3332, 0.5004, 0.5559], ["Si", 0.5003, 0.8339, 0.5561], ["Si", 0.4999, 0.3337, 0.5552], ["Si", 0.6664, 0.6674, 0.5557], ["Si", 0.8334, 0.0011, 0.5564], ["Si", 0.6665, 0.1667, 0.5558], ["Si", 0.8329, 0.4996, 0.5557], ["Si", 0.9985, 0.8333, 0.5559], ["Si", 0.9997, 0.3335, 0.5559], ["C", 0.1667, 0.5, 0.5417], ["C", 0.3333, 0.8333, 0.5417], ["C", 0.1667, 1.0, 0.5417], ["C", 0.3333, 0.3333, 0.5417], ["C", 0.5, 0.6667, 0.5417], ["C", 0.5, 0.1667, 0.5417], ["C", 0.6667, 0.5, 0.5417], ["C", 0.8333, 0.8333, 0.5417], ["C", 0.6667, 1.0, 0.5417], ["C", 0.8333, 0.3333, 0.5417], ["C", 0.0, 0.6667, 0.5417], ["C", 0.0, 0.1667, 0.5417], ["Si", 0.1667, 0.5, 0.4994], ["Si", 0.3333, 0.8333, 0.4994], ["Si", 0.1667, 1.0, 0.4994], ["Si", 0.3333, 0.3333, 0.4994], ["Si", 0.5, 0.6667, 0.4994], ["Si", 0.5, 0.1667, 0.4994], ["Si", 0.6667, 0.5, 0.4994], ["Si", 0.8333, 0.8333, 0.4994], ["Si", 0.6667, 1.0, 0.4994], ["Si", 0.8333, 0.3333, 0.4994], ["Si", 0.0, 0.6667, 0.4994], ["Si", 0.0, 0.1667, 0.4994], ["C", 0.1667, 0.6667, 0.4853], ["C", 0.3333, 0.0, 0.4853], ["C", 0.1667, 0.1667, 0.4853], ["C", 0.3333, 0.5, 0.4853], ["C", 0.5, 0.8333, 0.4853], ["C", 0.5, 0.3333, 0.4853], ["C", 0.6667, 0.6667, 0.4853], ["C", 0.8333, 0.0, 0.4853], ["C", 0.6667, 0.1667, 0.4853], ["C", 0.8333, 0.5, 0.4853], ["C", 0.0, 0.8333, 0.4853], ["C", 0.0, 0.3333, 0.4853], ["Si", 0.1667, 0.6667, 0.4432], ["Si", 0.3333, 0.0, 0.4432], ["Si", 0.1667, 0.1667, 0.4432], ["Si", 0.3333, 0.5, 0.4432], ["Si", 0.5, 0.8333, 0.4432], ["Si", 0.5, 0.3333, 0.4432], ["Si", 0.6667, 0.6667, 0.4432], ["Si", 0.8333, 0.0, 0.4432], ["Si", 0.6667, 0.1667, 0.4432], ["Si", 0.8333, 0.5, 0.4432], ["Si", 0.0, 0.8333, 0.4432], ["Si", 0.0, 0.3333, 0.4432], ["C", 1.0, 0.5, 0.4293], ["C", 0.1667, 0.8333, 0.4293], ["C", 0.0, 0.0, 0.4293], ["C", 0.1667, 0.3333, 0.4293], ["C", 0.3333, 0.6667, 0.4293], ["C", 0.3333, 0.1667, 0.4293], ["C", 0.5, 0.5, 0.4293], ["C", 0.6667, 0.8333, 0.4293], ["C", 0.5, 1.0, 0.4293], ["C", 0.6667, 0.3333, 0.4293], ["C", 0.8333, 0.6667, 0.4293], ["C", 0.8333, 0.1667, 0.4293], ["Si", 1.0, 0.5, 0.387], ["Si", 0.1667, 0.8333, 0.387], ["Si", 0.0, 0.0, 0.387], ["Si", 0.1667, 0.3333, 0.387], ["Si", 0.3333, 0.6667, 0.387], ["Si", 0.3333, 0.1667, 0.387], ["Si", 0.5, 0.5, 0.387], ["Si", 0.6667, 0.8333, 0.387], ["Si", 0.5, 1.0, 0.387], ["Si", 0.6667, 0.3333, 0.387], ["Si", 0.8333, 0.6667, 0.387], ["Si", 0.8333, 0.1667, 0.387], ["C", 0.1667, 0.6667, 0.3729], ["C", 0.3333, 0.0, 0.3729], ["C", 0.1667, 0.1667, 0.3729], ["C", 0.3333, 0.5, 0.3729], ["C", 0.5, 0.8333, 0.3729], ["C", 0.5, 0.3333, 0.3729], ["C", 0.6667, 0.6667, 0.3729], ["C", 0.8333, 0.0, 0.3729], ["C", 0.6667, 0.1667, 0.3729], ["C", 0.8333, 0.5, 0.3729], ["C", 0.0, 0.8333, 0.3729], ["C", 0.0, 0.3333, 0.3729], ["H", 0.1667, 0.6667, 0.349], ["H", 0.3333, 0.0, 0.349], ["H", 0.1667, 0.1667, 0.349], ["H", 0.3333, 0.5, 0.349], ["H", 0.5, 0.8333, 0.349], ["H", 0.5, 0.3333, 0.349], ["H", 0.6667, 0.6667, 0.349], ["H", 0.8333, 0.0, 0.349], ["H", 0.6667, 0.1667, 0.349], ["H", 0.8333, 0.5, 0.349], ["H", 0.0, 0.8333, 0.349], ["H", 0.0, 0.3333, 0.349], ["Si", 0.9995, 0.5014, 0.0004], ["Si", 0.1667, 0.8423, 0.0006], ["Si", 0.0042, 0.0054, 0.0002], ["Si", 0.1685, 0.3379, 0.9981], ["Si", 0.3346, 0.6726, 0.9999], ["Si", 0.3367, 0.1702, 0.0003], ["Si", 0.5011, 0.5035, 0.0011], ["Si", 0.662, 0.8326, 0.0007], ["Si", 0.5033, 0.0018, 0.9999], ["Si", 0.6675, 0.3345, 0.9975], ["Si", 0.8349, 0.6761, 0.9975], ["Si", 0.8349, 0.1676, 0.9977], ["C", 0.1666, 0.671, 0.0134], ["C", 0.3374, 0.004, 0.014], ["C", 0.1701, 0.1719, 0.0138], ["C", 0.3333, 0.5044, 0.0134], ["C", 0.4995, 0.8359, 0.0147], ["C", 0.5029, 0.3363, 0.0135], ["C", 0.6674, 0.6696, 0.0141], ["C", 0.8329, 0.0006, 0.0129], ["C", 0.6689, 0.1693, 0.013], ["C", 0.8321, 0.5041, 0.0121], ["C", 0.9998, 0.8377, 0.0144], ["C", 0.0006, 0.3344, 0.0133], ["Si", 0.1666, 0.6673, 0.056], ["Si", 0.3342, 0.0008, 0.0562], ["Si", 0.1672, 0.1677, 0.056], ["Si", 0.3328, 0.5006, 0.0559], ["Si", 0.4998, 0.8337, 0.0565], ["Si", 0.5009, 0.3337, 0.0559], ["Si", 0.6673, 0.6674, 0.0562], ["Si", 0.8332, 0.0002, 0.0557], ["Si", 0.6674, 0.1674, 0.0555], ["Si", 0.8326, 0.5007, 0.0552], ["Si", 0.9995, 0.8337, 0.0562], ["Si", 0.9999, 0.333, 0.0556], ["C", 0.1667, 0.5, 0.0701], ["C", 0.3333, 0.8333, 0.0701], ["C", 0.1667, 1.0, 0.0701], ["C", 0.3333, 0.3333, 0.0701], ["C", 0.5, 0.6667, 0.0701], ["C", 0.5, 0.1667, 0.0701], ["C", 0.6667, 0.5, 0.0701], ["C", 0.8333, 0.8333, 0.0701], ["C", 0.6667, 1.0, 0.0701], ["C", 0.8333, 0.3333, 0.0701], ["C", 0.0, 0.6667, 0.0701], ["C", 0.0, 0.1667, 0.0701], ["Si", 0.1667, 0.5, 0.1124], ["Si", 0.3333, 0.8333, 0.1124], ["Si", 0.1667, 1.0, 0.1124], ["Si", 0.3333, 0.3333, 0.1124], ["Si", 0.5, 0.6667, 0.1124], ["Si", 0.5, 0.1667, 0.1124], ["Si", 0.6667, 0.5, 0.1124], ["Si", 0.8333, 0.8333, 0.1124], ["Si", 0.6667, 1.0, 0.1124], ["Si", 0.8333, 0.3333, 0.1124], ["Si", 0.0, 0.6667, 0.1124], ["Si", 0.0, 0.1667, 0.1124], ["C", 0.1667, 0.6667, 0.1265], ["C", 0.3333, 0.0, 0.1265], ["C", 0.1667, 0.1667, 0.1265], ["C", 0.3333, 0.5, 0.1265], ["C", 0.5, 0.8333, 0.1265], ["C", 0.5, 0.3333, 0.1265], ["C", 0.6667, 0.6667, 0.1265], ["C", 0.8333, 0.0, 0.1265], ["C", 0.6667, 0.1667, 0.1265], ["C", 0.8333, 0.5, 0.1265], ["C", 0.0, 0.8333, 0.1265], ["C", 0.0, 0.3333, 0.1265], ["Si", 0.1667, 0.6667, 0.1687], ["Si", 0.3333, 0.0, 0.1687], ["Si", 0.1667, 0.1667, 0.1687], ["Si", 0.3333, 0.5, 0.1687], ["Si", 0.5, 0.8333, 0.1687], ["Si", 0.5, 0.3333, 0.1687], ["Si", 0.6667, 0.6667, 0.1687], ["Si", 0.8333, 0.0, 0.1687], ["Si", 0.6667, 0.1667, 0.1687], ["Si", 0.8333, 0.5, 0.1687], ["Si", 0.0, 0.8333, 0.1687], ["Si", 0.0, 0.3333, 0.1687], ["C", 1.0, 0.5, 0.1826], ["C", 0.1667, 0.8333, 0.1826], ["C", 0.0, 0.0, 0.1826], ["C", 0.1667, 0.3333, 0.1826], ["C", 0.3333, 0.6667, 0.1826], ["C", 0.3333, 0.1667, 0.1826], ["C", 0.5, 0.5, 0.1826], ["C", 0.6667, 0.8333, 0.1826], ["C", 0.5, 1.0, 0.1826], ["C", 0.6667, 0.3333, 0.1826], ["C", 0.8333, 0.6667, 0.1826], ["C", 0.8333, 0.1667, 0.1826], ["Si", 1.0, 0.5, 0.2249], ["Si", 0.1667, 0.8333, 0.2249], ["Si", 0.0, 0.0, 0.2249], ["Si", 0.1667, 0.3333, 0.2249], ["Si", 0.3333, 0.6667, 0.2249], ["Si", 0.3333, 0.1667, 0.2249], ["Si", 0.5, 0.5, 0.2249], ["Si", 0.6667, 0.8333, 0.2249], ["Si", 0.5, 1.0, 0.2249], ["Si", 0.6667, 0.3333, 0.2249], ["Si", 0.8333, 0.6667, 0.2249], ["Si", 0.8333, 0.1667, 0.2249], ["C", 0.1667, 0.6667, 0.2389], ["C", 0.3333, 0.0, 0.2389], ["C", 0.1667, 0.1667, 0.2389], ["C", 0.3333, 0.5, 0.2389], ["C", 0.5, 0.8333, 0.2389], ["C", 0.5, 0.3333, 0.2389], ["C", 0.6667, 0.6667, 0.2389], ["C", 0.8333, 0.0, 0.2389], ["C", 0.6667, 0.1667, 0.2389], ["C", 0.8333, 0.5, 0.2389], ["C", 0.0, 0.8333, 0.2389], ["C", 0.0, 0.3333, 0.2389], ["H", 0.1667, 0.6667, 0.2628], ["H", 0.3333, 0.0, 0.2628], ["H", 0.1667, 0.1667, 0.2628], ["H", 0.3333, 0.5, 0.2628], ["H", 0.5, 0.8333, 0.2628], ["H", 0.5, 0.3333, 0.2628], ["H", 0.6667, 0.6667, 0.2628], ["H", 0.8333, 0.0, 0.2628], ["H", 0.6667, 0.1667, 0.2628], ["H", 0.8333, 0.5, 0.2628], ["H", 0.0, 0.8333, 0.2628], ["H", 0.0, 0.3333, 0.2628], ["Y", 0.1558, 0.6942, 0.9393], ["Y", 0.6296, 0.5512, 0.8112], ["O", 0.6453, 0.3276, 0.6483], ["O", 0.1003, 0.5418, 0.7042], ["Y", 0.482, 0.1417, 0.9306], ["O", 0.5098, 0.4983, 0.6482], ["O", 0.198, 0.5879, 0.8065], ["O", 0.6957, 0.6644, 0.9053], ["Y", 0.8288, 0.8783, 0.9354], ["Y", 0.2321, 0.7663, 0.6823], ["Y", 0.0893, 0.7448, 0.8044], ["O", 0.9826, 0.5514, 0.7685], ["Y", 0.1112, 0.5382, 0.8669], ["Ti", 0.3895, 0.7474, 0.8165], ["Y", 0.2063, 0.5751, 0.7498], ["O", 0.324, 0.4715, 0.7651], ["O", 0.1442, 0.1211, 0.724], ["O", 0.87, 0.7079, 0.7969], ["Y", 0.7023, 0.0306, 0.6831], ["O", 0.3366, 0.4709, 0.7038], ["O", 0.4085, 0.3189, 0.8105], ["O", 0.6404, 0.8252, 0.9635], ["O", 0.8747, 0.0886, 0.8455], ["O", 0.6634, 0.4333, 0.8502], ["Ti", 0.9383, 0.4095, 0.6859], ["O", 0.3633, 0.8715, 0.9129], ["O", 0.6683, 0.2434, 0.8984], ["O", 0.3579, 0.7461, 0.8573], ["O", 0.8368, 0.1673, 0.9613], ["O", 0.509, 0.9932, 0.9624], ["O", 0.8353, 0.7031, 0.9617], ["O", 0.7491, 0.264, 0.7908], ["Y", 0.2855, 0.924, 0.8656], ["O", 0.1662, 0.3387, 0.648], ["O", 0.5996, 0.8655, 0.8144], ["O", 0.8059, 0.639, 0.6485], ["O", 0.495, 0.0146, 0.6489], ["O", 0.5041, 0.5078, 0.9647], ["O", 0.0658, 0.7159, 0.8533], ["Y", 0.4841, 0.4732, 0.738], ["Y", 0.9229, 0.9274, 0.8217], ["Ti", 0.1758, 0.9629, 0.7316], ["Ti", 0.4521, 0.9206, 0.7384], ["O", 0.8341, 0.9626, 0.7063], ["O", 0.2989, 0.0146, 0.6951], ["O", 0.6658, 0.6217, 0.7012], ["Y", 0.7057, 0.2388, 0.8515], ["O", 0.8012, 0.4574, 0.7005], ["O", 0.1385, 0.8246, 0.6477], ["O", 0.3294, 0.6787, 0.6483], ["Y", 0.187, 0.1807, 0.9344], ["O", 0.9978, 0.0525, 0.9019], ["O", 0.7591, 0.7409, 0.8474], ["Y", 0.253, 0.3968, 0.809], ["O", 0.1653, 0.8569, 0.9645], ["O", 0.4345, 0.647, 0.911], ["O", 0.9322, 0.4177, 0.8356], ["Y", 0.8397, 0.6551, 0.7493], ["O", 0.8779, 0.2516, 0.7125], ["Ti", 0.6502, 0.8631, 0.7748], ["Y", 0.2447, 0.2557, 0.6809], ["O", 0.0095, 0.8113, 0.7156], ["O", 0.3428, 0.1686, 0.9634], ["O", 0.4941, 0.3239, 0.696], ["O", 0.0367, 0.3153, 0.7776], ["O", 0.8527, 0.9666, 0.7786], ["O", 0.1431, 0.9386, 0.7712], ["Y", 0.9433, 0.1204, 0.7417], ["O", 0.6751, 0.8392, 0.65], ["O", 0.4413, 0.0831, 0.7541], ["O", 0.6611, 0.0104, 0.7482], ["O", 0.6499, 0.9135, 0.9082], ["O", 0.0164, 0.0191, 0.6488], ["Y", 0.8541, 0.3345, 0.9317], ["O", 0.9803, 0.3189, 0.8908], ["O", 0.4322, 0.7777, 0.7665], ["O", 0.0019, 0.5021, 0.9636], ["Ti", 0.5188, 0.5464, 0.926], ["O", 0.3423, 0.1758, 0.6467], ["Y", 0.4051, 0.2823, 0.8634], ["O", 0.9915, 0.4972, 0.6486], ["Ti", 0.465, 0.1418, 0.6754], ["O", 0.1913, 0.3008, 0.8563], ["O", 0.6539, 0.442, 0.7594], ["O", 0.1744, 0.3372, 0.9617], ["Ti", 0.0086, 0.1815, 0.8738], ["O", 0.5836, 0.1278, 0.7027], ["Y", 0.6792, 0.26, 0.7426], ["Y", 0.8914, 0.8401, 0.6776], ["O", 0.6391, 0.6882, 0.7643], ["O", 0.0138, 0.0163, 0.9635], ["Ti", 0.9348, 0.3928, 0.7947], ["O", 0.9892, 0.5697, 0.9034], ["O", 0.1516, 0.9891, 0.8303], ["O", 0.4696, 0.1247, 0.8438], ["O", 0.6644, 0.3196, 0.9605], ["Ti", 0.4977, 0.8403, 0.935], ["Y", 0.8345, 0.6141, 0.8756], ["Y", 0.3506, 0.0933, 0.7991], ["O", 0.451, 0.5898, 0.8282], ["Ti", 0.663, 0.4773, 0.6759], ["O", 0.3403, 0.6928, 0.9628], ["Y", 0.5815, 0.7601, 0.87], ["Y", 0.482, 0.6546, 0.6774], ["O", 0.2476, 0.8066, 0.7339], ["O", 0.3274, 0.8791, 0.8114], ["O", 0.3054, 0.0981, 0.8959], ["O", 0.4276, 0.3728, 0.9086], ["O", 0.8329, 0.1905, 0.6496], ["O", 0.4679, 0.8337, 0.7016]]}, "structure_after_r2scan": {"lattice_angstrom": [[9.228, 5.328, 0.0], [-9.228, 5.328, 0.0], [0.0, 0.0, 44.789]], "sites_fractional": [["Si", 0.9984, 0.4987, 0.6123], ["Si", 0.1586, 0.8303, 0.613], ["Si", 0.0027, 0.0056, 0.6129], ["Si", 0.1656, 0.3348, 0.6126], ["Si", 0.3308, 0.6667, 0.6122], ["Si", 0.3316, 0.1652, 0.6109], ["Si", 0.4986, 0.4965, 0.6116], ["Si", 0.6683, 0.8343, 0.6126], ["Si", 0.4976, 0.9996, 0.6115], ["Si", 0.662, 0.3289, 0.6109], ["Si", 0.8268, 0.6588, 0.6116], ["Si", 0.835, 0.1729, 0.6135], ["C", 0.1643, 0.6664, 0.5985], ["C", 0.3291, 0.9966, 0.5982], ["C", 0.1672, 0.1687, 0.5978], ["C", 0.3334, 0.5008, 0.5985], ["C", 0.5, 0.8333, 0.5988], ["C", 0.4982, 0.3317, 0.5971], ["C", 0.6643, 0.6656, 0.5982], ["C", 0.8336, 0.0033, 0.5994], ["C", 0.6654, 0.1652, 0.598], ["C", 0.8308, 0.4961, 0.598], ["C", 0.9937, 0.8316, 0.5989], ["C", 1.0, 0.3345, 0.5981], ["Si", 0.1662, 0.6665, 0.556], ["Si", 0.3322, 0.9989, 0.5558], ["Si", 0.1666, 0.167, 0.5558], ["Si", 0.3333, 0.5001, 0.556], ["Si", 0.5001, 0.8333, 0.556], ["Si", 0.4995, 0.3331, 0.5553], ["Si", 0.6662, 0.6667, 0.5558], ["Si", 0.8334, 0.0008, 0.5564], ["Si", 0.6667, 0.1663, 0.5557], ["Si", 0.833, 0.4991, 0.5556], ["Si", 0.9986, 0.833, 0.5562], ["Si", 0.9999, 0.3333, 0.556], ["C", 0.1667, 0.5, 0.5417], ["C", 0.3333, 0.8333, 0.5417], ["C", 0.1667, 1.0, 0.5417], ["C", 0.3333, 0.3333, 0.5417], ["C", 0.5, 0.6667, 0.5417], ["C", 0.5, 0.1667, 0.5417], ["C", 0.6667, 0.5, 0.5417], ["C", 0.8333, 0.8333, 0.5417], ["C", 0.6667, 1.0, 0.5417], ["C", 0.8333, 0.3333, 0.5417], ["C", 0.0, 0.6667, 0.5417], ["C", 0.0, 0.1667, 0.5417], ["Si", 0.1667, 0.5, 0.4994], ["Si", 0.3333, 0.8333, 0.4994], ["Si", 0.1667, 1.0, 0.4994], ["Si", 0.3333, 0.3333, 0.4994], ["Si", 0.5, 0.6667, 0.4994], ["Si", 0.5, 0.1667, 0.4994], ["Si", 0.6667, 0.5, 0.4994], ["Si", 0.8333, 0.8333, 0.4994], ["Si", 0.6667, 1.0, 0.4994], ["Si", 0.8333, 0.3333, 0.4994], ["Si", 0.0, 0.6667, 0.4994], ["Si", 0.0, 0.1667, 0.4994], ["C", 0.1667, 0.6667, 0.4853], ["C", 0.3333, 0.0, 0.4853], ["C", 0.1667, 0.1667, 0.4853], ["C", 0.3333, 0.5, 0.4853], ["C", 0.5, 0.8333, 0.4853], ["C", 0.5, 0.3333, 0.4853], ["C", 0.6667, 0.6667, 0.4853], ["C", 0.8333, 0.0, 0.4853], ["C", 0.6667, 0.1667, 0.4853], ["C", 0.8333, 0.5, 0.4853], ["C", 0.0, 0.8333, 0.4853], ["C", 0.0, 0.3333, 0.4853], ["Si", 0.1667, 0.6667, 0.4432], ["Si", 0.3333, 0.0, 0.4432], ["Si", 0.1667, 0.1667, 0.4432], ["Si", 0.3333, 0.5, 0.4432], ["Si", 0.5, 0.8333, 0.4432], ["Si", 0.5, 0.3333, 0.4432], ["Si", 0.6667, 0.6667, 0.4432], ["Si", 0.8333, 0.0, 0.4432], ["Si", 0.6667, 0.1667, 0.4432], ["Si", 0.8333, 0.5, 0.4432], ["Si", 0.0, 0.8333, 0.4432], ["Si", 0.0, 0.3333, 0.4432], ["C", 1.0, 0.5, 0.4293], ["C", 0.1667, 0.8333, 0.4293], ["C", 0.0, 0.0, 0.4293], ["C", 0.1667, 0.3333, 0.4293], ["C", 0.3333, 0.6667, 0.4293], ["C", 0.3333, 0.1667, 0.4293], ["C", 0.5, 0.5, 0.4293], ["C", 0.6667, 0.8333, 0.4293], ["C", 0.5, 1.0, 0.4293], ["C", 0.6667, 0.3333, 0.4293], ["C", 0.8333, 0.6667, 0.4293], ["C", 0.8333, 0.1667, 0.4293], ["Si", 1.0, 0.5, 0.387], ["Si", 0.1667, 0.8333, 0.387], ["Si", 0.0, 0.0, 0.387], ["Si", 0.1667, 0.3333, 0.387], ["Si", 0.3333, 0.6667, 0.387], ["Si", 0.3333, 0.1667, 0.387], ["Si", 0.5, 0.5, 0.387], ["Si", 0.6667, 0.8333, 0.387], ["Si", 0.5, 1.0, 0.387], ["Si", 0.6667, 0.3333, 0.387], ["Si", 0.8333, 0.6667, 0.387], ["Si", 0.8333, 0.1667, 0.387], ["C", 0.1667, 0.6667, 0.3729], ["C", 0.3333, 0.0, 0.3729], ["C", 0.1667, 0.1667, 0.3729], ["C", 0.3333, 0.5, 0.3729], ["C", 0.5, 0.8333, 0.3729], ["C", 0.5, 0.3333, 0.3729], ["C", 0.6667, 0.6667, 0.3729], ["C", 0.8333, 0.0, 0.3729], ["C", 0.6667, 0.1667, 0.3729], ["C", 0.8333, 0.5, 0.3729], ["C", 0.0, 0.8333, 0.3729], ["C", 0.0, 0.3333, 0.3729], ["H", 0.1667, 0.6667, 0.349], ["H", 0.3333, 0.0, 0.349], ["H", 0.1667, 0.1667, 0.349], ["H", 0.3333, 0.5, 0.349], ["H", 0.5, 0.8333, 0.349], ["H", 0.5, 0.3333, 0.349], ["H", 0.6667, 0.6667, 0.349], ["H", 0.8333, 0.0, 0.349], ["H", 0.6667, 0.1667, 0.349], ["H", 0.8333, 0.5, 0.349], ["H", 0.0, 0.8333, 0.349], ["H", 0.0, 0.3333, 0.349], ["Si", 0.9987, 0.4977, 0.0003], ["Si", 0.1672, 0.8375, 1.0], ["Si", 0.0042, 0.0024, 0.0001], ["Si", 0.1685, 0.3346, 0.9984], ["Si", 0.3363, 0.6682, 0.0001], ["Si", 0.3361, 0.1664, 0.0006], ["Si", 0.5017, 0.5003, 0.0013], ["Si", 0.6645, 0.8307, 0.0008], ["Si", 0.5042, 0.9968, 0.0001], ["Si", 0.6664, 0.3302, 0.998], ["Si", 0.8349, 0.6718, 0.9979], ["Si", 0.8352, 0.1661, 0.9981], ["C", 0.1672, 0.6673, 0.0131], ["C", 0.3374, 0.0002, 0.0137], ["C", 0.1698, 0.1687, 0.0138], ["C", 0.334, 0.5007, 0.0135], ["C", 0.5007, 0.832, 0.0148], ["C", 0.5024, 0.3331, 0.0136], ["C", 0.6679, 0.6669, 0.0142], ["C", 0.834, 0.9992, 0.013], ["C", 0.6686, 0.1659, 0.0132], ["C", 0.832, 0.5006, 0.0122], ["C", 0.001, 0.8348, 0.0141], ["C", 0.0011, 0.3323, 0.0134], ["Si", 0.1666, 0.6666, 0.0558], ["Si", 0.3342, 0.0, 0.0561], ["Si", 0.1671, 0.1671, 0.056], ["Si", 0.3329, 0.5, 0.056], ["Si", 0.5, 0.8331, 0.0566], ["Si", 0.5008, 0.3331, 0.056], ["Si", 0.6673, 0.6669, 0.0562], ["Si", 0.8333, 0.9999, 0.0557], ["Si", 0.6671, 0.1667, 0.0556], ["Si", 0.8325, 0.5, 0.0553], ["Si", 0.9998, 0.8333, 0.056], ["Si", 0.0, 0.3327, 0.0557], ["C", 0.1667, 0.5, 0.0701], ["C", 0.3333, 0.8333, 0.0701], ["C", 0.1667, 1.0, 0.0701], ["C", 0.3333, 0.3333, 0.0701], ["C", 0.5, 0.6667, 0.0701], ["C", 0.5, 0.1667, 0.0701], ["C", 0.6667, 0.5, 0.0701], ["C", 0.8333, 0.8333, 0.0701], ["C", 0.6667, 1.0, 0.0701], ["C", 0.8333, 0.3333, 0.0701], ["C", 0.0, 0.6667, 0.0701], ["C", 0.0, 0.1667, 0.0701], ["Si", 0.1667, 0.5, 0.1124], ["Si", 0.3333, 0.8333, 0.1124], ["Si", 0.1667, 1.0, 0.1124], ["Si", 0.3333, 0.3333, 0.1124], ["Si", 0.5, 0.6667, 0.1124], ["Si", 0.5, 0.1667, 0.1124], ["Si", 0.6667, 0.5, 0.1124], ["Si", 0.8333, 0.8333, 0.1124], ["Si", 0.6667, 1.0, 0.1124], ["Si", 0.8333, 0.3333, 0.1124], ["Si", 0.0, 0.6667, 0.1124], ["Si", 0.0, 0.1667, 0.1124], ["C", 0.1667, 0.6667, 0.1265], ["C", 0.3333, 0.0, 0.1265], ["C", 0.1667, 0.1667, 0.1265], ["C", 0.3333, 0.5, 0.1265], ["C", 0.5, 0.8333, 0.1265], ["C", 0.5, 0.3333, 0.1265], ["C", 0.6667, 0.6667, 0.1265], ["C", 0.8333, 0.0, 0.1265], ["C", 0.6667, 0.1667, 0.1265], ["C", 0.8333, 0.5, 0.1265], ["C", 0.0, 0.8333, 0.1265], ["C", 0.0, 0.3333, 0.1265], ["Si", 0.1667, 0.6667, 0.1687], ["Si", 0.3333, 0.0, 0.1687], ["Si", 0.1667, 0.1667, 0.1687], ["Si", 0.3333, 0.5, 0.1687], ["Si", 0.5, 0.8333, 0.1687], ["Si", 0.5, 0.3333, 0.1687], ["Si", 0.6667, 0.6667, 0.1687], ["Si", 0.8333, 0.0, 0.1687], ["Si", 0.6667, 0.1667, 0.1687], ["Si", 0.8333, 0.5, 0.1687], ["Si", 0.0, 0.8333, 0.1687], ["Si", 0.0, 0.3333, 0.1687], ["C", 1.0, 0.5, 0.1826], ["C", 0.1667, 0.8333, 0.1826], ["C", 0.0, 0.0, 0.1826], ["C", 0.1667, 0.3333, 0.1826], ["C", 0.3333, 0.6667, 0.1826], ["C", 0.3333, 0.1667, 0.1826], ["C", 0.5, 0.5, 0.1826], ["C", 0.6667, 0.8333, 0.1826], ["C", 0.5, 1.0, 0.1826], ["C", 0.6667, 0.3333, 0.1826], ["C", 0.8333, 0.6667, 0.1826], ["C", 0.8333, 0.1667, 0.1826], ["Si", 1.0, 0.5, 0.2249], ["Si", 0.1667, 0.8333, 0.2249], ["Si", 0.0, 0.0, 0.2249], ["Si", 0.1667, 0.3333, 0.2249], ["Si", 0.3333, 0.6667, 0.2249], ["Si", 0.3333, 0.1667, 0.2249], ["Si", 0.5, 0.5, 0.2249], ["Si", 0.6667, 0.8333, 0.2249], ["Si", 0.5, 1.0, 0.2249], ["Si", 0.6667, 0.3333, 0.2249], ["Si", 0.8333, 0.6667, 0.2249], ["Si", 0.8333, 0.1667, 0.2249], ["C", 0.1667, 0.6667, 0.2389], ["C", 0.3333, 0.0, 0.2389], ["C", 0.1667, 0.1667, 0.2389], ["C", 0.3333, 0.5, 0.2389], ["C", 0.5, 0.8333, 0.2389], ["C", 0.5, 0.3333, 0.2389], ["C", 0.6667, 0.6667, 0.2389], ["C", 0.8333, 0.0, 0.2389], ["C", 0.6667, 0.1667, 0.2389], ["C", 0.8333, 0.5, 0.2389], ["C", 0.0, 0.8333, 0.2389], ["C", 0.0, 0.3333, 0.2389], ["H", 0.1667, 0.6667, 0.2628], ["H", 0.3333, 0.0, 0.2628], ["H", 0.1667, 0.1667, 0.2628], ["H", 0.3333, 0.5, 0.2628], ["H", 0.5, 0.8333, 0.2628], ["H", 0.5, 0.3333, 0.2628], ["H", 0.6667, 0.6667, 0.2628], ["H", 0.8333, 0.0, 0.2628], ["H", 0.6667, 0.1667, 0.2628], ["H", 0.8333, 0.5, 0.2628], ["H", 0.0, 0.8333, 0.2628], ["H", 0.0, 0.3333, 0.2628], ["Y", 0.1627, 0.6811, 0.939], ["Y", 0.6435, 0.53, 0.8099], ["O", 0.6466, 0.3212, 0.6481], ["O", 0.0968, 0.5171, 0.704], ["Y", 0.4727, 0.1201, 0.9324], ["O", 0.5057, 0.4897, 0.6488], ["O", 0.2148, 0.5646, 0.8063], ["O", 0.7047, 0.6435, 0.9037], ["Y", 0.8346, 0.8676, 0.9349], ["Y", 0.2252, 0.7442, 0.6829], ["Y", 0.1066, 0.719, 0.8014], ["O", 0.9898, 0.5217, 0.7676], ["Y", 0.1228, 0.5134, 0.8648], ["Ti", 0.4033, 0.7236, 0.816], ["Y", 0.22, 0.5319, 0.7479], ["O", 0.3455, 0.4387, 0.7682], ["O", 0.1512, 0.1059, 0.7227], ["O", 0.8874, 0.6864, 0.7949], ["Y", 0.7076, 0.0209, 0.6823], ["O", 0.3374, 0.4739, 0.7079], ["O", 0.4207, 0.2934, 0.8173], ["O", 0.6497, 0.8246, 0.9635], ["O", 0.8879, 0.0599, 0.8426], ["O", 0.6949, 0.4203, 0.8478], ["Ti", 0.9361, 0.3912, 0.6848], ["O", 0.3691, 0.8543, 0.9129], ["O", 0.6442, 0.2472, 0.8972], ["O", 0.3705, 0.7238, 0.8569], ["O", 0.8366, 0.169, 0.9617], ["O", 0.5109, 0.9813, 0.9629], ["O", 0.8338, 0.6946, 0.9619], ["O", 0.7616, 0.2326, 0.7897], ["Y", 0.2982, 0.9028, 0.8648], ["O", 0.1678, 0.3383, 0.6488], ["O", 0.6108, 0.8412, 0.813], ["O", 0.8054, 0.6322, 0.6487], ["O", 0.4986, 0.0084, 0.6487], ["O", 0.5049, 0.5013, 0.9648], ["O", 0.0792, 0.6944, 0.851], ["Y", 0.4989, 0.4581, 0.7372], ["Y", 0.9427, 0.9041, 0.8191], ["Ti", 0.1851, 0.9519, 0.7316], ["Ti", 0.4486, 0.8871, 0.7397], ["O", 0.8358, 0.9444, 0.7054], ["O", 0.3112, 0.9933, 0.697], ["O", 0.6706, 0.6105, 0.7016], ["Y", 0.7316, 0.2229, 0.853], ["O", 0.8053, 0.4485, 0.7008], ["O", 0.138, 0.8202, 0.6492], ["O", 0.3325, 0.6714, 0.6491], ["Y", 0.1904, 0.182, 0.9343], ["O", 0.0057, 0.0475, 0.9021], ["O", 0.776, 0.7231, 0.8459], ["Y", 0.2682, 0.3732, 0.8121], ["O", 0.1677, 0.8454, 0.9636], ["O", 0.4494, 0.6361, 0.9122], ["O", 0.948, 0.3967, 0.833], ["Y", 0.8508, 0.6252, 0.7475], ["O", 0.8803, 0.234, 0.7127], ["Ti", 0.6615, 0.8405, 0.7735], ["Y", 0.2495, 0.2561, 0.6805], ["O", 0.0194, 0.7965, 0.7159], ["O", 0.3401, 0.1626, 0.9637], ["O", 0.4925, 0.3156, 0.6958], ["O", 0.0569, 0.296, 0.7754], ["O", 0.863, 0.946, 0.7773], ["O", 0.1588, 0.93, 0.7716], ["Y", 0.9456, 0.099, 0.7406], ["O", 0.6735, 0.8324, 0.65], ["O", 0.4517, 0.0579, 0.7546], ["O", 0.6648, 0.9857, 0.7477], ["O", 0.6582, 0.8999, 0.907], ["O", 0.0162, 0.0185, 0.6493], ["Y", 0.8433, 0.3282, 0.932], ["O", 0.9144, 0.2644, 0.8872], ["O", 0.4407, 0.7427, 0.7654], ["O", 0.9976, 0.4954, 0.9635], ["Ti", 0.5294, 0.5308, 0.926], ["O", 0.3395, 0.1664, 0.6477], ["Y", 0.4601, 0.2669, 0.8675], ["O", 0.9936, 0.4969, 0.6491], ["Ti", 0.4672, 0.1298, 0.6752], ["O", 0.1709, 0.3201, 0.8595], ["O", 0.6582, 0.4158, 0.761], ["O", 0.1739, 0.3329, 0.962], ["Ti", 0.9971, 0.1629, 0.8731], ["O", 0.6, 0.1335, 0.7003], ["Y", 0.6833, 0.2332, 0.7432], ["Y", 0.9086, 0.8333, 0.6771], ["O", 0.6553, 0.6666, 0.7642], ["O", 0.013, 0.0125, 0.9633], ["Ti", 0.9462, 0.3644, 0.7928], ["O", 0.0029, 0.5477, 0.9022], ["O", 0.1697, 0.9716, 0.8304], ["O", 0.4929, 0.0964, 0.8443], ["O", 0.6601, 0.3121, 0.9609], ["Ti", 0.5054, 0.8265, 0.9345], ["Y", 0.8542, 0.6017, 0.8737], ["Y", 0.3679, 0.0744, 0.8006], ["O", 0.4677, 0.5687, 0.8294], ["Ti", 0.6675, 0.4688, 0.6754], ["O", 0.3449, 0.6834, 0.963], ["Y", 0.5949, 0.7382, 0.8693], ["Y", 0.4894, 0.6496, 0.6777], ["O", 0.2473, 0.7743, 0.7363], ["O", 0.341, 0.8562, 0.8108], ["O", 0.3154, 0.077, 0.8952], ["O", 0.4208, 0.3572, 0.9091], ["O", 0.8373, 0.1913, 0.6502], ["O", 0.4702, 0.8252, 0.7014]]}, "definitions": "The barrier for holes is the channel's valence edge less the insulator's, and that for electrons is the insulator's conduction edge less the channel's. By our own rule, the glass's valence edge passes over one filled level for every 20 anions, which in oxides usually puts it 0.2 to 0.7 eV under the highest, and with nitrogen can put it further. Its conduction edge passes over up to as many empty levels that are spread over fewer than ten atoms.", "notes_on_the_results": {"known_limit": "Against 12 measured cases on GaN and SiC, ten of this method's conduction edges were within about 0.8 eV, as often high as low. MgO's was about 3 eV too low, and that of an oxide of Al and Ti 1.5 eV too high. So a change in the barrier for electrons between insulators was no better than predicting none. "}, "run_times": ["r²SCAN and HSE06 on the channel's crystal (8 atoms): 8 s on 16 vCPUs (Intel Xeon).", "melt, quench and vibrations of the glass with PET-MAD, 6 runs (98 atoms): 1,587 to 1,662 s each on 4 vCPUs (AMD EPYC).", "r²SCAN relaxation of the glass in the DFT code, 6 runs (98 atoms): 84 to 285 s each on 16 vCPUs (AMD EPYC).", "levels of the glass in the DFT code, once with HSE06 and twice with dielectric-dependent PBE0, 6 runs (98 atoms): 215 to 351 s each on 16 vCPUs (AMD EPYC).", "melt and quench of the insulator on the channel with PET-MAD, 10 runs (278 atoms): 615 to 1,446 s each on 16 vCPUs (AMD EPYC, Intel Xeon).", "r²SCAN relaxation of the stack in the DFT code, 10 runs (374 atoms): 202 to 395 s each on 16 vCPUs (AMD EPYC)."]}